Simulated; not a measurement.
{"formula": "BaDyFe4O7", "space_group": "P2_1", "property": "band gap", "method": {"name": "HSE06, without phonons or spin–orbit coupling", "program": "our DFT code", "known_error": "In our tests on 44 magnetic insulators of 3d metals, HSE06 missed the measured gap, mostly an edge of absorption, by 0.7 eV on average, and was usually too wide."}, "notes": ["The least direct gap is taken within one spin.", "HSE06's band edges were sought on its k-mesh, at points where the ground state's bands lie at or near their edges, and where its own levels pointed to a narrower gap. So a place that symmetry doesn't fix is usually taken from those bands, and is only rough.", "Real 4f levels can lie within the gap, and absorb light below it.", "Coordinates of k are in the reciprocal axes of the conventional cell.", "The remaining notes are on the crystal's structure and ground state.", "Dy is calculated as trivalent, with its 4f electrons held in the core, so their moment and levels are left out. Its PAW file is pslibrary's, regenerated with an added f projector that was set by agreement with VASP.", "r²SCAN+U can choose the wrong magnetic order, or give one to a crystal that really has none.", "With a U, an order of the d orbitals can distort a crystal far more than it really does."], "caution": "The crystal's structure or ground state is in some doubt; see the notes after the results.", "structure": {"cell": {"a": 6.264, "b": 9.175, "c": 6.289, "beta": 91}, "sites": [["Ba", "2a", 0.2308, 0, 0.2655], ["Dy", "2a", 0.2462, 0.2522, 0.7522], ["Fe", "2a", 0.0087, 0.8739, 0.7678], ["Fe", "2a", 0.2433, 0.6263, 0.4942], ["Fe", "2a", 0.2836, 0.6301, 0.9731], ["Fe", "2a", 0.4971, 0.8701, 0.7299], ["O", "2a", 0.0291, 0.2421, 0.4581], ["O", "2a", 0.0481, 0.7786, 0.0343], ["O", "2a", 0.2192, 0.4959, 0.74], ["O", "2a", 0.2379, 0.495, 0.2322], ["O", "2a", 0.2441, 0.0001, 0.7195], ["O", "2a", 0.438, 0.2194, 0.0567], ["O", "2a", 0.457, 0.7763, 0.4368]], "relaxed_in": "r²SCAN+U (U = 2.5 eV on Fe)", "starting_structure": "a calculated one from the Materials Project"}, "values": {"band_gap_eV": 2.31, "gap_type": "between opposite spins", "valence_top_at": "near k = (0.45, 0, 0.31)", "conduction_bottom_at": "zone-boundary point k = (0.5, 0, 0)", "least_direct_gap_eV": 2.34, "least_direct_gap_at": "Γ", "sizes_of_the_largest_moments_within_atomic_spheres_μB": {"Fe": 3.75, "O": 0.2}}, "ground_state": {"method": "r²SCAN+U", "program": "our DFT code", "energy_above_hull_meV_per_atom": 45, "band_gap_eV": 1.67, "magnetic_order_without_4f_moments": "ferrimagnetic"}, "notes_on_the_results": {"notes": ["The valence top is in the majority spin, and the conduction bottom in the other.", "The remaining notes are on the crystal's structure and ground state.", "The crystal's relaxation began in space group F-43m with 13 atoms in the primitive cell, and didn't keep that symmetry.", "The lowest calculated mixture of competing phases rests on the fitted energy of Fe, with which that metal's compounds are usually off by 0.1 eV for each of its atoms, and seldom by over 0.3. Alloys and other metal-rich compounds of Fe are left out in r²SCAN+U, and one of them might lower the mixture."]}, "run_times": {"this_property": ["Our DFT code, HSE06 single point with band energies (26 atoms, 24 k-points, bands at 8 k-points, spin-polarised): 18 min on 16 vCPUs (AMD EPYC)."]}}